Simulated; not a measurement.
{"formula": "C5H5N5O", "space_group": "P2_1/c", "property": "electric field gradients and quadrupole couplings", "method": {"name": "r²SCAN+rVV10", "program": "dft", "known_error": "In our tests on 74 crystals, 83 quadrupole couplings of various elements lay typically 10% from the measured ones, and within 25% four times in five, though small ones can be far off."}, "notes": ["The gradients are for atoms at rest. Vzz is the tensor's principal value of largest size. A coupling is the size of eQVzz/h, for the isotope's tabulated quadrupole moment Q (Stone, IAEA, INDC(NDS)-0833, 2021). A site's number counts its element's sites in the structure's order.", "Our tests had no ²H, and no ¹⁴N in a molecule. Where water or a CH₃, NH₃ or NH₄ group turns, a measured coupling is an average, and can be far smaller.", "The remaining notes are on the crystal's structure and ground state.", "In a crystal of molecules, the gap in r²SCAN+rVV10 was typically 35 to 45% narrower than by G₀W₀ in our tests."], "caution": "Some of these results are doubtful; see the notes after them.", "structure": {"cell": {"a": 3.489, "b": 9.656, "c": 16.269, "beta": 97.06}, "sites": [["C", "4e", 0.0621, 0.1658, 0.2521], ["C", "4e", 0.2101, 0.2168, 0.6406], ["C", "4e", 0.251, 0.0316, 0.1361], ["C", "4e", 0.2881, 0.1618, 0.0993], ["C", "4e", 0.3604, 0.1585, 0.5223], ["H", "4e", 0.07, 0.5501, 0.7423], ["H", "4e", 0.1175, 0.5668, 0.1466], ["H", "4e", 0.1389, 0.7488, 0.1483], ["H", "4e", 0.4201, 0.0996, 0.4688], ["H", "4e", 0.4717, 0.1425, 0.9769], ["O", "4e", 0.3087, 0.5849, 0.6065], ["N", "4e", 0.0458, 0.6587, 0.172], ["N", "4e", 0.1, 0.2115, 0.7171], ["N", "4e", 0.1343, 0.0431, 0.2142], ["N", "4e", 0.2578, 0.1046, 0.5917], ["N", "4e", 0.3826, 0.2027, 0.0234]], "relaxed_in": "r²SCAN+rVV10", "starting_structure": "a measured one from the Crystallography Open Database"}, "values": {"sites": {"C1": {"Vzz_1e21_V_per_m2": -1.96, "asymmetry": 0.95}, "C2": {"Vzz_1e21_V_per_m2": 1.88, "asymmetry": 0.61}, "C3": {"Vzz_1e21_V_per_m2": 2.52, "asymmetry": 0.96}, "C4": {"Vzz_1e21_V_per_m2": 2.18, "asymmetry": 0.32}, "C5": {"Vzz_1e21_V_per_m2": -2.48, "asymmetry": 0.51}, "H1": {"Vzz_1e21_V_per_m2": 2.26, "asymmetry": 0.27, "isotope": "2H", "quadrupole_coupling_size_MHz": 0.156, "highest_NQR_line_MHz": 0.127}, "H2": {"Vzz_1e21_V_per_m2": 2.98, "asymmetry": 0.21, "isotope": "2H", "quadrupole_coupling_size_MHz": 0.206, "highest_NQR_line_MHz": 0.165}, "H3": {"Vzz_1e21_V_per_m2": 3.07, "asymmetry": 0.21, "isotope": "2H", "quadrupole_coupling_size_MHz": 0.212, "highest_NQR_line_MHz": 0.17}, "H4": {"Vzz_1e21_V_per_m2": 2.8, "asymmetry": 0.1, "isotope": "2H", "quadrupole_coupling_size_MHz": 0.194, "highest_NQR_line_MHz": 0.15}, "H5": {"Vzz_1e21_V_per_m2": 2.64, "asymmetry": 0.18, "isotope": "2H", "quadrupole_coupling_size_MHz": 0.183, "highest_NQR_line_MHz": 0.145}, "O": {"Vzz_1e21_V_per_m2": -12.2, "asymmetry": 0.86, "isotope": "17O", "quadrupole_coupling_size_MHz": 7.56, "highest_NQR_line_MHz": 2.05}, "N1": {"Vzz_1e21_V_per_m2": -7.43, "asymmetry": 0.44, "Vzz_axis": "at 83° to the line to its nearest atom, an H", "isotope": "14N", "quadrupole_coupling_size_MHz": 3.67, "highest_NQR_line_MHz": 3.16}, "N2": {"Vzz_1e21_V_per_m2": 5.74, "asymmetry": 0.84, "Vzz_axis": "at 30° to its shortest bond (to C)", "isotope": "14N", "quadrupole_coupling_size_MHz": 2.84, "highest_NQR_line_MHz": 2.73}, "N3": {"Vzz_1e21_V_per_m2": -5.85, "asymmetry": 0.62, "Vzz_axis": "at 88° to the line to its nearest atom, an H", "isotope": "14N", "quadrupole_coupling_size_MHz": 2.89, "highest_NQR_line_MHz": 2.62}, "N4": {"Vzz_1e21_V_per_m2": -6.55, "asymmetry": 0.41, "Vzz_axis": "at 51° to its shortest bond (to C)", "isotope": "14N", "quadrupole_coupling_size_MHz": 3.24, "highest_NQR_line_MHz": 2.76}, "N5": {"Vzz_1e21_V_per_m2": -4.38, "asymmetry": 0.68, "Vzz_axis": "at 90° to the line to its nearest atom, an H", "isotope": "14N", "quadrupole_coupling_size_MHz": 2.16, "highest_NQR_line_MHz": 1.99}}}, "ground_state": {"method": "r²SCAN+rVV10", "program": "dft", "energy_above_hull_meV_per_atom": 75, "magnetic_order": "none"}, "notes_on_the_results": {"notes": ["By Löwdin's projections, N1's p orbital along the axis of Vzz holds 1.67 electrons, and the two across it 1.29 each on average; N3's p orbital along the axis of Vzz holds 1.55 electrons, and the two across it 1.25 each on average; N4's p orbital along the axis of Vzz holds 1.55 electrons, and the two across it 1.21 each on average. These counts move charge from anions to cations, so they compare only between sites with like neighbours, and to about 0.03 electron. In our tests such counts followed large changes of a gradient, but not always those of about 10%.", "Where the asymmetry is near 1, Vzz's sign and axis say little."]}, "run_times": {"this_property": ["r²SCAN+rVV10 single point with electric field gradients (64 atoms, 72 k-points): 30 s on 16 vCPUs (Intel Xeon).", "r²SCAN+rVV10 single point (64 atoms, 72 k-points): 53 s on 16 vCPUs (Intel Xeon).", "Together these used 22 vCPU-minutes."]}}